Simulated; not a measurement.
{"subject": "A step of wet etching: the Si–N bond of Si(NHSiH₃)₂(OH)–NHSiH₃, attacked in water by H₃O⁺ (hydrolysis), with 3 further water molecules", "context": "The cluster is a free molecule that stands for one site of silicon nitride, with no lattice to hold it. The etchant is met in acid baths. Clusters and etchants are crossed systematically, so this needn't be a workable etch, and one step's rate isn't a film's etch rate.", "cluster_smiles": "O[Si:1](N[SiH3])(N[SiH3])[NH:2][SiH3]", "etchant_smiles": "[OH3+:3]", "numbered_atoms": "1 is the centre, 2 leaves it, and 3 or an atom like it attacks. Protons on N, O, S and halogens are free to move, so the names are of the starting forms.", "total_charge": 1, "method": {"search": "A learned potential (OrbMol-v2), with a correction for the solvent that we fitted to DFT, searched at random for the complexes, intermediates and saddles, with protons passing directly or by way of the other molecules. It kept only paths on which the named etchant breaks the named bond, though a water may bind the centre too, and which leave the cluster's other bonds whole. So an attack by another of the molecules, on another bond or on a capping group may be faster. Most of that search ran on a quicker network that we taught to copy the potential, which then refined the lowest. All structures are closed shells, so no path by way of radicals, or of the solid's own electrons and holes, was searched.", "structures_and_vibrations": "B3LYP-D4 in PySCF, in a C-PCM continuum of water with SMD's radii (but at least 2 Å for metals), then converged the lowest candidates, followed each saddle downhill to both its ends by relaxations in short steps, and gave the vibrations, by differences of its forces. Its basis is def2-SVP on H to F, and def2-TZVP on heavier atoms without the main groups' f functions, with diffuse functions on N, chalcogens and halogens. Every structure, vibration and energy here is from DFT or beyond. ", "energies": "Final energies are single points by PySCF, in the def2-TZVPD basis with density fitting, in SMD's continuum of water at 25 °C, with SMD18's radii for Br and I and at least 2 Å for each metal. Elements past Kr have def2's scalar-relativistic core potentials, and there is no other relativity, no spin–orbit coupling and no counterpoise correction. The second continuum is C-PCM, with 1.2 times the van der Waals radii (1.32 Å for H, and at least 2.4 Å for metals) and no surface tensions. The values in a vacuum are on the same structures. There most ions with two or more negative charges don't bind their last electrons, which only the basis holds in. CCSD(T) is a composite estimate of its basis limit in a vacuum, with ωB97M-V's solvation energy added: Hartree–Fock in quadruple zeta, MP2's correlation extrapolated from triple and quadruple zeta (both by PySCF), and Psi4's DLPNO-CCSD(T) less its local MP2 in triple zeta, with its normal cut-offs, but for a tight one on pairs and looser ones on triples. The bases are jun-cc-pV(n+d)Z for H, B to F and Al to Cl, cc-pwCVnZ for the d block, and aug-cc-pwCVnZ less its highest diffuse shell for the heavier p block, with core potentials from Cu on. The d block's outer cores and the heavier p block's d shells are correlated, and other cores are frozen. On 14 small reactions of ours, the local approximation was 0.014 eV (0.6% of their mean size) from canonical CCSD(T) on average, and at most 0.04 eV (3%), and bound every complex a little too weakly.", "charges_and_bond_orders": "Charges, Wiberg's bond orders (both in intrinsic atomic orbitals) and frontier levels are ωB97M-V's in SMD. Atoms are numbered by their lines in that point's own structure, and angles are in degrees.", "free_energies": "A free energy adds to each method's energy the zero-point and thermal terms of a rigid rotor and harmonic oscillator, with Grimme's free-rotor entropy for soft modes, at 1 mol/L. Each state is the lowest arrangement that was found for it, with no symmetry number or entropy of conformers, so values are for one bond. Changes of conformer and of hydrogen bonds, the moves of protons away from an intermediate's centre or within the reactants' and products' complexes, and a metal's uptake of water are all taken to be fast.", "barriers_and_rates": "The barrier is the largest rise in free energy along the path, from the separate reactants, their complex, or any intermediate that is reached before that rise's top. B3LYP-D4, with estimated thermal terms, judges which minima off the path are so reached. But where such a minimum seemed deep enough to raise the barrier, and its way in lay within about 30 kJ/mol of that top, ωB97M-V at 25 °C settles it for all methods. Every method's barrier is along the path that is lowest by ωB97M-V, which needn't be its own lowest. Rates are Eyring's, with no tunnelling or recrossing. The continuum is that of pure water at 25 °C at every temperature, which is a rough stand-in for a hot or concentrated bath, and its own entropy is counted in the energy. Bringing molecules together costs a gas's entropy here, so a barrier from the separate reactants probably grows too fast with temperature, by roughly 15 kJ/mol in 100 K, and these rates give no reliable activation energy."}, "known_errors": "These calculations missed their check against measurements, in every method. On 31 measured rates of molecules in water, ωB97M-V's barriers are 13 kJ/mol (17%) off on average, which is over a hundredfold in rate. It orders 49 of 53 clearly different pairs of molecules' rates rightly, but its differences are about as far off as the measured ones are large. Against 19 etch rates of Si, Ge and their compounds, each taken as one site's barrier, it's 27 kJ/mol (30%) off, and orders only 16 of 21 clear pairs rightly, so it doesn't predict selectivities. Its 22 activation energies are 30 kJ/mol (51%) too low on average. No molecule tested an oxidation, fluoride's attack on Si, or any bond of Si or Ge but Si–O, and nothing tested HfO₂, ZrO₂, a low-k film or any III–V compound but AlN. For Si–N bonds, ωB97M-V's barriers are 38 kJ/mol (40%) too low on average against six etch rates of silicon nitride, and they wrongly make it faster than silica in dilute HF. Water's own path also runs in such a bath, so a barrier above water's doesn't mean that this etchant slows the step. In our own tests, three new searches in place of the one, with an earlier and less thorough way of following them up, moved 102 barriers by 4 kJ/mol (6%) on average, 13 of them by over 10, and by at most 26. Converging and vibrating the structures again in a triple-zeta basis on every atom moved 21 smaller cases' barriers by 1.2 kJ/mol (1.4%) on average, and by at most 4. The forces leave out the grid's response. Adding it, on a finer grid, moved 34 structures' free energies by 0.3 kJ/mol on average (0.4% of a typical barrier), and by at most 3.", "separate_reactants": {"about": "The zero of every level is the cluster alone at 1 mol/L, and the etchant together with its waters at 1 mol/L, each in the continuum.", "cluster": {"centre": "Si2", "centre's_charge": 1.81, "centre's_neighbours": [{"atoms": "Si2–N7", "group": "NH(Si), which leaves", "length_ang": 1.717, "bond_order": 0.75, "charge": -1.2, "hydrogen_bonds_accepted": 0}, {"atoms": "Si2–O1", "group": "OH", "length_ang": 1.654, "bond_order": 0.74, "charge": -0.91, "hydrogen_bonds_accepted": 0, "angle_from_the_leaving_atom": 113}, {"atoms": "Si2–N3", "group": "NH(Si)", "length_ang": 1.715, "bond_order": 0.76, "charge": -1.2, "hydrogen_bonds_accepted": 0, "angle_from_the_leaving_atom": 108}, {"atoms": "Si2–N5", "group": "NH(Si)", "length_ang": 1.712, "bond_order": 0.77, "charge": -1.2, "hydrogen_bonds_accepted": 0, "angle_from_the_leaving_atom": 109}], "highest_filled_eV": -9.811, "lowest_empty_eV": 0.802}, "etchant_with_its_waters": {"molecules": "H₃O⁺ + 3 H₂O", "highest_filled_eV": -12.24, "imaginary_modes_counted_as_real_per_cm": ["30i"]}}, "mechanism": "associative: the centre takes a new group, and the bond breaks afterwards", "lowest_path_found": [{"point": "the reactants' complex", "molecules": "Si₄H₁₄N₃O⁺ + 4 H₂O", "free_energy_at_25_C_kJ_per_mol": {"ωB97M-V": 21.8, "PBE0-D3(BJ)": 16.5, "r²SCAN-D4": 20.5, "LC-ωPBE-D3(BJ)": 21.4, "CCSD(T)": 20.5, "ωB97M-V in C-PCM": 16.9}, "energy_without_thermal_terms_by_ωB97M-V_kJ_per_mol": -47.2, "centre": "Si2", "centre's_charge": 1.82, "centre's_neighbours": [{"atoms": "Si2–N7", "group": "NH₂(Si), which leaves", "length_ang": 1.832, "bond_order": 0.55, "charge": -0.98, "hydrogen_bonds_accepted": 0}, {"atoms": "Si2–O1", "group": "OH", "length_ang": 1.619, "bond_order": 0.82, "charge": -0.91, "hydrogen_bonds_accepted": 0, "angle_from_the_leaving_atom": 106}, {"atoms": "Si2–N3", "group": "NH(Si)", "length_ang": 1.698, "bond_order": 0.81, "charge": -1.19, "hydrogen_bonds_accepted": 0, "angle_from_the_leaving_atom": 108}, {"atoms": "Si2–N5", "group": "NH(Si)", "length_ang": 1.694, "bond_order": 0.82, "charge": -1.19, "hydrogen_bonds_accepted": 0, "angle_from_the_leaving_atom": 105}]}, {"point": "saddle 1", "what": "Between the two ends of its descents, Si2–O9 forms.", "unstable_mode_per_cm": "30i", "that_mode_mostly_changes": ["Si2–O9"], "free_energy_at_25_C_kJ_per_mol": {"ωB97M-V": 47.3, "PBE0-D3(BJ)": 54.7, "r²SCAN-D4": 52.3, "LC-ωPBE-D3(BJ)": 53.3, "CCSD(T)": 49.5, "ωB97M-V in C-PCM": 42.9}, "energy_without_thermal_terms_by_ωB97M-V_kJ_per_mol": -30.0, "centre": "Si2", "centre's_charge": 1.8, "centre's_neighbours": [{"atoms": "Si2–N7", "group": "NH₂(Si), which leaves", "length_ang": 1.887, "bond_order": 0.51, "charge": -0.94, "hydrogen_bonds_accepted": 0}, {"atoms": "Si2–O1", "group": "OH", "length_ang": 1.618, "bond_order": 0.82, "charge": -0.91, "hydrogen_bonds_accepted": 0, "angle_from_the_leaving_atom": 95}, {"atoms": "Si2–N3", "group": "NH(Si)", "length_ang": 1.702, "bond_order": 0.78, "charge": -1.19, "hydrogen_bonds_accepted": 0, "angle_from_the_leaving_atom": 103}, {"atoms": "Si2–N5", "group": "NH(Si)", "length_ang": 1.697, "bond_order": 0.83, "charge": -1.18, "hydrogen_bonds_accepted": 0, "angle_from_the_leaving_atom": 100}, {"atoms": "Si2–O9", "group": "OH₂", "length_ang": 2.717, "bond_order": 0.09, "charge": -0.77, "hydrogen_bonds_accepted": 0, "angle_from_the_leaving_atom": 177}]}, {"point": "intermediate 1", "what": "an adduct", "molecules": "Si₄H₁₆N₃O₂⁺ + 3 H₂O", "free_energy_at_25_C_kJ_per_mol": {"ωB97M-V": 37.2, "PBE0-D3(BJ)": 40.3, "r²SCAN-D4": 36.5, "LC-ωPBE-D3(BJ)": 38.2, "CCSD(T)": 40.3, "ωB97M-V in C-PCM": 34.9}, "energy_without_thermal_terms_by_ωB97M-V_kJ_per_mol": -48.8, "note": "It's the same molecule as intermediate 2, but for its conformer and any protons away from the centre, with a like group named as the one that leaves. So no saddle need be crossed between them.", "centre": "Si2", "centre's_charge": 1.75, "centre's_neighbours": [{"atoms": "Si2–N7", "group": "NH₂(Si), which leaves", "length_ang": 1.992, "bond_order": 0.43, "charge": -0.93, "hydrogen_bonds_accepted": 0}, {"atoms": "Si2–O1", "group": "OH", "length_ang": 1.661, "bond_order": 0.73, "charge": -0.9, "hydrogen_bonds_accepted": 0, "angle_from_the_leaving_atom": 86}, {"atoms": "Si2–N3", "group": "NH(Si)", "length_ang": 1.743, "bond_order": 0.74, "charge": -1.17, "hydrogen_bonds_accepted": 1, "angle_from_the_leaving_atom": 92}, {"atoms": "Si2–N5", "group": "NH(Si)", "length_ang": 1.724, "bond_order": 0.77, "charge": -1.18, "hydrogen_bonds_accepted": 0, "angle_from_the_leaving_atom": 92}, {"atoms": "Si2–O11", "group": "OH₂", "length_ang": 1.888, "bond_order": 0.41, "charge": -0.7, "hydrogen_bonds_accepted": 0, "angle_from_the_leaving_atom": 176}]}, {"point": "saddle 2", "what": "Between the two ends of its descents, Si2–N7 breaks.", "unstable_mode_per_cm": "146i", "that_mode_mostly_changes": ["Si2–N7"], "free_energy_at_25_C_kJ_per_mol": {"ωB97M-V": 39.7, "PBE0-D3(BJ)": 43.2, "r²SCAN-D4": 39.3, "LC-ωPBE-D3(BJ)": 43.1, "CCSD(T)": 46.6, "ωB97M-V in C-PCM": 37.2}, "energy_without_thermal_terms_by_ωB97M-V_kJ_per_mol": -27.7, "centre": "Si2", "centre's_charge": 1.82, "centre's_neighbours": [{"atoms": "Si2–N7", "group": "NH₂(Si), which leaves", "length_ang": 2.552, "bond_order": 0.16, "charge": -0.98, "hydrogen_bonds_accepted": 0}, {"atoms": "Si2–O1", "group": "OH", "length_ang": 1.632, "bond_order": 0.79, "charge": -0.9, "hydrogen_bonds_accepted": 0, "angle_from_the_leaving_atom": 78}, {"atoms": "Si2–N3", "group": "NH(Si)", "length_ang": 1.707, "bond_order": 0.8, "charge": -1.18, "hydrogen_bonds_accepted": 0, "angle_from_the_leaving_atom": 82}, {"atoms": "Si2–N5", "group": "NH(Si)", "length_ang": 1.708, "bond_order": 0.76, "charge": -1.2, "hydrogen_bonds_accepted": 0, "angle_from_the_leaving_atom": 86}, {"atoms": "Si2–O12", "group": "OH₂", "length_ang": 1.773, "bond_order": 0.51, "charge": -0.72, "hydrogen_bonds_accepted": 0, "angle_from_the_leaving_atom": 175}]}, {"point": "the products' complex", "molecules": "Si₃H₁₀N₂O₂ + SiH₆N⁺ + 3 H₂O", "free_energy_at_25_C_kJ_per_mol": {"ωB97M-V": -27.3, "PBE0-D3(BJ)": -29.1, "r²SCAN-D4": -30.7, "LC-ωPBE-D3(BJ)": -23.7, "CCSD(T)": -28.3, "ωB97M-V in C-PCM": -37.5}, "energy_without_thermal_terms_by_ωB97M-V_kJ_per_mol": -99.2, "centre": "Si2", "centre's_charge": 1.84, "centre's_neighbours": [{"atoms": "Si2–N7", "group": "NH₃(Si), which leaves", "length_ang": 3.787, "bond_order": 0, "charge": -0.79, "hydrogen_bonds_accepted": 0}, {"atoms": "Si2–O1", "group": "OH", "length_ang": 1.655, "bond_order": 0.71, "charge": -0.9, "hydrogen_bonds_accepted": 1}, {"atoms": "Si2–N3", "group": "NH(Si)", "length_ang": 1.712, "bond_order": 0.76, "charge": -1.2, "hydrogen_bonds_accepted": 0}, {"atoms": "Si2–N5", "group": "NH(Si)", "length_ang": 1.713, "bond_order": 0.77, "charge": -1.2, "hydrogen_bonds_accepted": 0}, {"atoms": "Si2–O12", "group": "OH", "length_ang": 1.638, "bond_order": 0.78, "charge": -0.93, "hydrogen_bonds_accepted": 0}], "imaginary_modes_counted_as_real_per_cm": ["9i"]}], "barrier": {"at_25_C_kJ_per_mol": {"ωB97M-V": 47.3, "PBE0-D3(BJ)": 54.7, "r²SCAN-D4": 52.3, "LC-ωPBE-D3(BJ)": 53.3, "CCSD(T)": 49.5, "ωB97M-V in C-PCM": 42.9}, "range_over_the_methods_kJ_per_mol": 11.8, "that_range_as_percent_of_ωB97M-V's_barrier": 25, "by_ωB97M-V_it_runs": "from the separate reactants to saddle 1", "its_parts_by_ωB97M-V_kJ_per_mol": {"energy_in_a_vacuum": -69.2, "the_continuum": 39.2, "zero_point_energy": 18.8, "thermal_enthalpy": -3.7, "minus_T_times_entropy": 62.3}, "the_same_rise_by_the_structures'_B3LYP-D4_kJ_per_mol": 54.3}, "rates": [{"celsius": 25, "barrier_by_ωB97M-V_kJ_per_mol": 47.3, "log10_of_the_rate_per_second_with_1_mol_per_L_of_etchant": {"ωB97M-V": 4.5, "PBE0-D3(BJ)": 3.2, "r²SCAN-D4": 3.6, "LC-ωPBE-D3(BJ)": 3.4, "CCSD(T)": 4.1, "ωB97M-V in C-PCM": 5.3}, "log10_of_the_dilute_rate_constant_from_the_separate_reactants_by_ωB97M-V_L_per_mol_s": 4.5}, {"celsius": 80, "barrier_by_ωB97M-V_kJ_per_mol": 58.2, "log10_of_the_rate_per_second_with_1_mol_per_L_of_etchant": {"ωB97M-V": 4.3, "PBE0-D3(BJ)": 3.2, "r²SCAN-D4": 3.5, "LC-ωPBE-D3(BJ)": 3.4, "CCSD(T)": 3.9, "ωB97M-V in C-PCM": 4.9}}, {"celsius": 160, "barrier_by_ωB97M-V_kJ_per_mol": 73.8, "log10_of_the_rate_per_second_with_1_mol_per_L_of_etchant": {"ωB97M-V": 4.1, "PBE0-D3(BJ)": 3.2, "r²SCAN-D4": 3.4, "LC-ωPBE-D3(BJ)": 3.3, "CCSD(T)": 3.8, "ωB97M-V in C-PCM": 4.6}}], "another_path": {"mechanism": "associative: the centre takes a new group, and the bond breaks afterwards", "points": ["the reactants' complex", {"point": "saddle 3", "what": "Between the two ends of its descents, Si2–O10 forms.", "unstable_mode_per_cm": "41i", "that_mode_mostly_changes": ["Si2–O10"], "free_energy_at_25_C_kJ_per_mol": {"ωB97M-V": 48.2, "PBE0-D3(BJ)": 56.2, "r²SCAN-D4": 54.8, "LC-ωPBE-D3(BJ)": 54.1, "CCSD(T)": 51.2, "ωB97M-V in C-PCM": 42.2}, "energy_without_thermal_terms_by_ωB97M-V_kJ_per_mol": -27.4, "centre": "Si2", "centre's_charge": 1.79, "centre's_neighbours": [{"atoms": "Si2–N7", "group": "NH(Si), which leaves", "length_ang": 1.698, "bond_order": 0.84, "charge": -1.18, "hydrogen_bonds_accepted": 0}, {"atoms": "Si2–O1", "group": "OH", "length_ang": 1.627, "bond_order": 0.8, "charge": -0.9, "hydrogen_bonds_accepted": 0, "angle_from_the_leaving_atom": 123}, {"atoms": "Si2–N3", "group": "NH₂(Si)", "length_ang": 1.888, "bond_order": 0.51, "charge": -0.94, "hydrogen_bonds_accepted": 0, "angle_from_the_leaving_atom": 99}, {"atoms": "Si2–N5", "group": "NH(Si)", "length_ang": 1.699, "bond_order": 0.78, "charge": -1.2, "hydrogen_bonds_accepted": 0, "angle_from_the_leaving_atom": 117}, {"atoms": "Si2–O10", "group": "OH₂", "length_ang": 2.635, "bond_order": 0.11, "charge": -0.77, "hydrogen_bonds_accepted": 0, "angle_from_the_leaving_atom": 79}]}, {"point": "intermediate 2", "what": "an adduct", "molecules": "Si₄H₁₆N₃O₂⁺ + 3 H₂O", "free_energy_at_25_C_kJ_per_mol": {"ωB97M-V": 35.4, "PBE0-D3(BJ)": 38.5, "r²SCAN-D4": 34.7, "LC-ωPBE-D3(BJ)": 36.5, "CCSD(T)": 38.4, "ωB97M-V in C-PCM": 33.8}, "energy_without_thermal_terms_by_ωB97M-V_kJ_per_mol": -49.9, "note": "It's the same molecule as intermediate 1, but for its conformer and any protons away from the centre, with a like group named as the one that leaves. So no saddle need be crossed between them.", "centre": "Si2", "centre's_charge": 1.75, "centre's_neighbours": [{"atoms": "Si2–N7", "group": "NH(Si), which leaves", "length_ang": 1.746, "bond_order": 0.73, "charge": -1.17, "hydrogen_bonds_accepted": 1}, {"atoms": "Si2–O1", "group": "OH", "length_ang": 1.661, "bond_order": 0.73, "charge": -0.9, "hydrogen_bonds_accepted": 0, "angle_from_the_leaving_atom": 119}, {"atoms": "Si2–N3", "group": "NH(Si)", "length_ang": 1.722, "bond_order": 0.79, "charge": -1.18, "hydrogen_bonds_accepted": 0, "angle_from_the_leaving_atom": 120}, {"atoms": "Si2–N5", "group": "NH₂(Si)", "length_ang": 1.994, "bond_order": 0.43, "charge": -0.93, "hydrogen_bonds_accepted": 0, "angle_from_the_leaving_atom": 92}, {"atoms": "Si2–O12", "group": "OH₂", "length_ang": 1.89, "bond_order": 0.41, "charge": -0.7, "hydrogen_bonds_accepted": 0, "angle_from_the_leaving_atom": 90}]}, "intermediate 1", "saddle 2", "the products' complex"], "barrier_at_25_C_kJ_per_mol": {"ωB97M-V": 48.2, "PBE0-D3(BJ)": 56.2, "r²SCAN-D4": 54.8, "LC-ωPBE-D3(BJ)": 54.1, "CCSD(T)": 51.2, "ωB97M-V in C-PCM": 42.2}}, "net_reaction": {"about": "That bond's reaction with the neutral reagent, between separate molecules in the continuum with no explicit water, each at 1 mol/L but for water, which is pure. Against eight measured equilibria, ωB97M-V's net reactions are 28 kJ/mol (109%) too favourable for the four in which HF replaces a borate's OH, and 6 (47%) off on average for the rest.", "smiles": "O + O[Si](N[SiH3])(N[SiH3])N[SiH3] >> N[SiH3] + O[Si](O)(N[SiH3])N[SiH3]", "free_energy_at_25_C_kJ_per_mol": {"ωB97M-V": -36.5, "PBE0-D3(BJ)": -31.5, "r²SCAN-D4": -39.7, "LC-ωPBE-D3(BJ)": -28.9, "CCSD(T)": -36.4, "ωB97M-V in C-PCM": -41.7}, "energy_without_thermal_terms_by_ωB97M-V_kJ_per_mol": -18.3}, "other_saddles_or_held_points": {"about": "These are the structures' own B3LYP-D4 energies, with no thermal terms, above the reactants' complex. None is on the paths above.", "list": [{"between": ["the products' complex", "an adduct"], "is_a_saddle": true, "energy_kJ_per_mol": 11.0, "changing_bonds_ang": ["Si–N 2.53"]}, {"between": ["intermediate 1", "an adduct"], "is_a_saddle": true, "energy_kJ_per_mol": 31.6, "changing_bonds_ang": ["O–H 1.22", "O–H 1.19"]}, {"between": ["an adduct", "an adduct"], "is_a_saddle": true, "energy_kJ_per_mol": 32.9, "changing_bonds_ang": ["N–H 1.35", "O–H 1.19"]}, {"between": ["the products' complex", "an adduct"], "is_a_saddle": true, "energy_kJ_per_mol": 35.0, "changing_bonds_ang": ["Si–N 2.44"]}, {"between": ["intermediate 2", "an adduct"], "is_a_saddle": true, "energy_kJ_per_mol": 35.7, "changing_bonds_ang": ["O–H 1.22", "O–H 1.19"]}, {"between": ["an adduct", "an adduct"], "is_a_saddle": true, "energy_kJ_per_mol": 38.1, "changing_bonds_ang": ["N–H 1.41", "O–H 1.14"]}, {"between": ["an adduct", "an adduct"], "is_a_saddle": true, "energy_kJ_per_mol": 41.1, "changing_bonds_ang": ["N–H 1.36", "O–H 1.17"]}]}, "starts_in_the_search": 10336, "series": ["Si(OH)–NHSiH₃, with NHSiH₃ or OSiH₃ on the centre, in which what changes is the number of OSiH₃ groups on the centre", "Si(OH)–NHSiH₃, with OH or NHSiH₃ on the centre, in which what changes is the number of NHSiH₃ groups on the centre", "Si(NHSiH₃)₂(OH)–NHSiH₃ with each etchant"], "structures_ang": {"the separate cluster": ["O -1.642 1.956 1.097", "Si -0.668 0.777 0.466", "N 0.678 0.468 1.483", "Si 1.317 -1.089 1.892", "N -0.124 1.355 -1.051", "Si 1.510 1.366 -1.620", "N -1.495 -0.709 0.227", "Si -1.572 -1.609 -1.249", "H -2.091 1.777 1.937", "H 1.152 1.270 1.901", "H 2.598 -0.873 2.610", "H 1.571 -1.911 0.683", "H 0.411 -1.870 2.775", "H -0.816 1.770 -1.677", "H 2.138 0.027 -1.495", "H 1.485 1.760 -3.050", "H 2.373 2.328 -0.883", "H -2.014 -1.101 1.014", "H -2.256 -2.893 -0.956", "H -2.333 -0.905 -2.315", "H -0.219 -1.894 -1.790"], "the reactants' complex": ["O 0.257 0.386 1.655", "Si -0.573 -0.543 0.620", "N 0.160 -2.054 0.371", "Si 1.705 -2.658 0.894", "N -2.207 -0.733 1.024", "Si -3.017 -2.181 1.558", "N -0.568 0.366 -0.970", "Si -1.738 -0.187 -2.248", "O 1.301 3.858 0.618", "O -1.058 3.046 -0.480", "O 2.198 0.256 -1.763", "O 2.540 1.394 0.702", "H 1.138 0.764 1.385", "H -0.327 -2.677 -0.280", "H 1.590 -4.116 1.134", "H 2.768 -2.438 -0.123", "H 2.093 -1.960 2.139", "H -2.776 0.115 1.068", "H -4.449 -1.842 1.724", "H -2.870 -3.261 0.552", "H -2.478 -2.684 2.847", "H -0.756 1.393 -0.773", "H -1.752 -1.662 -2.212", "H -3.047 0.393 -1.901", "H -1.226 0.325 -3.534", "H 0.407 0.344 -1.348", "H 1.798 4.478 0.062", "H 1.845 3.037 0.641", "H -1.743 3.166 0.195", "H -0.224 3.391 -0.068", "H 2.548 -0.644 -1.869", "H 2.490 0.739 -2.553", "H 3.386 1.196 1.134", "H 2.583 0.992 -0.199"], "saddle 1": ["O -0.668 -0.448 1.454", "Si 0.555 0.310 0.712", "N 0.061 1.573 -0.317", "Si 0.975 2.557 -1.416", "N 1.994 -0.479 0.281", "Si 2.583 -1.185 -1.198", "N 1.146 1.225 2.252", "Si 0.250 2.780 2.630", "O -0.257 -1.132 -1.443", "O -2.754 -1.785 0.424", "O -2.850 -0.027 -1.716", "O -1.262 -3.723 -0.809", "H -1.408 -0.938 1.008", "H -0.954 1.679 -0.390", "H 0.845 2.111 -2.827", "H 2.397 2.486 -1.011", "H 0.498 3.961 -1.337", "H 2.673 -0.560 1.041", "H 4.055 -1.290 -1.009", "H 2.080 -2.553 -1.467", "H 2.326 -0.316 -2.367", "H 2.150 1.444 2.164", "H 0.805 3.807 1.733", "H -1.182 2.518 2.408", "H 0.544 3.072 4.047", "H -0.527 -2.055 -1.266", "H -1.095 -0.664 -1.643", "H 1.093 0.590 3.063", "H -3.409 -2.078 1.075", "H -2.358 -2.601 0.035", "H -3.017 -0.571 -0.915", "H -2.932 0.891 -1.418", "H -1.615 -4.274 -1.525", "H -0.742 -4.326 -0.255"], "intermediate 1": ["O -0.705 0.221 -1.860", "Si -0.509 0.307 -0.213", "N -1.359 -0.818 0.812", "Si -1.411 -2.547 0.566", "N 0.522 1.501 0.482", "Si 2.204 1.785 0.184", "N -2.053 1.565 -0.236", "Si -1.997 2.840 -1.525", "O 0.233 -0.657 3.279", "O 1.355 -1.483 -2.847", "O 0.932 -0.908 -0.327", "O 2.203 -1.734 1.747", "H -0.079 -0.305 -2.391", "H -2.237 -0.470 1.202", "H -1.384 -2.907 -0.874", "H -2.682 -3.028 1.162", "H -0.283 -3.239 1.232", "H 0.069 2.267 0.979", "H 3.109 0.934 0.999", "H 2.546 1.554 -1.242", "H 2.477 3.203 0.526", "H -2.904 1.005 -0.377", "H -0.596 3.232 -1.752", "H -2.775 3.991 -1.013", "H -2.637 2.280 -2.728", "H -0.175 -1.243 3.935", "H -2.180 1.991 0.690", "H -0.383 -0.668 2.509", "H 2.160 -1.173 -3.292", "H 1.191 -2.377 -3.187", "H 1.581 -1.379 2.434", "H 1.253 -1.252 -1.205", "H 3.029 -1.238 1.867", "H 1.483 -1.252 0.462"], "saddle 2": ["O -0.388 -0.969 -1.465", "Si -0.277 -0.095 -0.091", "N -1.061 -0.587 1.343", "Si -0.336 -1.206 2.796", "N -0.049 1.592 -0.231", "Si -0.498 2.793 0.932", "N -2.675 0.367 -0.831", "Si -2.687 1.567 -2.110", "O 1.618 -2.472 -2.626", "O 2.404 -2.820 -0.046", "O 3.046 1.075 1.389", "O 1.358 -0.574 0.396", "H 0.389 -1.453 -1.828", "H -2.076 -0.528 1.371", "H 0.339 -2.513 2.589", "H 0.665 -0.269 3.363", "H -1.436 -1.389 3.774", "H 0.547 1.912 -0.995", "H -0.225 4.124 0.339", "H 0.265 2.677 2.204", "H -1.938 2.686 1.272", "H -2.976 -0.564 -1.126", "H -3.947 1.523 -2.902", "H -2.576 2.905 -1.489", "H -1.559 1.323 -3.035", "H -3.264 0.637 -0.038", "H 1.256 -3.171 -3.194", "H 2.267 -2.005 -3.177", "H 2.185 -2.900 -1.005", "H 1.934 -3.544 0.398", "H 3.214 1.828 0.800", "H 2.668 1.468 2.193", "H 1.784 -1.513 0.255", "H 2.028 0.100 0.774"], "the products' complex": ["O 0.723 0.677 0.411", "Si 0.898 -0.955 0.618", "N 2.552 -1.217 0.978", "Si 3.817 -0.040 1.114", "N 0.519 -1.755 -0.849", "Si 1.627 -2.229 -2.096", "N -1.269 1.423 -1.378", "Si -1.284 0.459 -2.931", "O -0.013 2.036 2.591", "O -3.529 0.822 0.245", "O -2.089 0.245 2.523", "O -0.106 -1.474 1.802", "H -0.289 2.951 2.430", "H 2.841 -2.183 1.135", "H 5.067 -0.764 1.452", "H 4.021 0.708 -0.153", "H 3.540 0.963 2.175", "H -2.673 0.016 3.263", "H 2.563 -1.120 -2.397", "H 2.440 -3.421 -1.737", "H 0.840 -2.557 -3.311", "H -1.186 2.435 -1.547", "H -1.837 -0.861 -2.588", "H 0.109 0.408 -3.404", "H -2.162 1.211 -3.848", "H -4.185 1.530 0.353", "H -0.475 1.160 -0.737", "H -0.849 1.521 2.689", "H -2.145 1.278 -0.822", "H -4.032 0.064 -0.094", "H 0.530 1.242 1.211", "H -2.680 0.436 1.755", "H -0.432 -2.115 -0.941", "H -0.855 -0.893 2.089"], "saddle 3": ["O 1.429 -0.195 -1.870", "Si 0.340 -0.727 -0.783", "N -0.544 -1.891 -1.978", "Si -2.317 -2.180 -1.613", "N -0.893 0.392 -0.445", "Si -1.272 1.842 -1.315", "N 0.728 -1.839 0.439", "Si 1.387 -1.710 2.045", "O -2.023 0.505 2.339", "O 1.742 0.778 0.865", "O -0.061 2.449 2.130", "O 3.161 1.826 -1.310", "H 2.069 0.530 -1.674", "H -0.041 -2.788 -2.057", "H -2.439 -2.315 -0.151", "H -3.055 -1.031 -2.161", "H -2.666 -3.437 -2.307", "H -1.300 0.338 0.496", "H -0.238 2.901 -1.176", "H -2.560 2.365 -0.799", "H -1.399 1.530 -2.761", "H 0.535 -2.813 0.195", "H 0.690 -0.706 2.880", "H 2.850 -1.484 2.097", "H 1.135 -3.048 2.648", "H 2.943 2.684 -1.708", "H -2.940 0.750 2.537", "H -0.791 1.811 2.303", "H 2.327 1.298 0.283", "H -0.464 -1.483 -2.921", "H 1.132 1.425 1.292", "H 0.237 2.737 3.005", "H -1.806 -0.198 2.972", "H 4.103 1.685 -1.496"], "intermediate 2": ["O -1.964 -0.279 -0.379", "Si -0.339 -0.574 -0.203", "N 0.230 -1.684 0.983", "Si 0.142 -1.588 2.711", "N -0.601 -2.030 -1.539", "Si -1.664 -1.624 -2.952", "N 0.784 0.258 -1.249", "Si 0.700 1.958 -1.641", "O -2.585 1.957 1.262", "O 3.304 0.115 0.250", "O 1.993 1.735 1.991", "O -0.220 0.842 1.043", "H -2.372 0.470 0.096", "H 0.497 -2.610 0.650", "H 1.173 -0.705 3.313", "H 0.356 -2.963 3.228", "H -1.183 -1.104 3.175", "H -1.023 -2.825 -1.040", "H -1.261 -2.528 -4.054", "H -1.423 -0.221 -3.332", "H -3.058 -1.883 -2.556", "H 2.500 0.101 -0.321", "H -0.697 2.458 -1.611", "H 1.248 2.117 -3.009", "H 1.501 2.785 -0.708", "H 1.141 -0.288 -2.035", "H -3.090 1.889 2.088", "H -2.737 2.857 0.931", "H 2.615 1.189 1.443", "H 3.992 0.527 -0.295", "H 0.640 1.224 1.447", "H 2.114 1.423 2.902", "H -1.019 1.391 1.270", "H 0.307 -2.389 -1.861"]}, "run_times": ["search by a learned potential (OrbMol-v2) plus a model of solvation (34 atoms): 1,146 s on 32 vCPUs (AMD EPYC).", "convergence of saddles, with the descents to their ends, by B3LYP-D4 in C-PCM water, in PySCF, 10 runs (34 atoms): 297 to 1,048 s each on 16 vCPUs (AMD EPYC, Intel Xeon).", "relaxation of the lowest candidates by B3LYP-D4 in C-PCM water, in PySCF, 5 runs (34 atoms): 344 to 724 s each on 16 vCPUs (AMD EPYC, Intel Xeon).", "vibrations by B3LYP-D4 in C-PCM water, in PySCF, 7 runs (34 atoms): 761 to 977 s each on 32 vCPUs (AMD EPYC).", "def2-TZVPD single points in PySCF, in four functionals in SMD water, and in ωB97M-V also in C-PCM and a vacuum, 11 runs (34 atoms): 665 to 1,148 s each on 8 vCPUs (AMD EPYC, Intel Xeon).", "search by a learned potential (OrbMol-v2) plus a model of solvation, 4 runs (13 to 21 atoms): 116 to 337 s each on 16 vCPUs (AMD EPYC, Intel Xeon).", "relaxation of the lowest candidates by B3LYP-D4 in C-PCM water, in PySCF, 2 runs (17 to 21 atoms): 159 to 268 s each on 8 vCPUs (AMD EPYC, Intel Xeon).", "vibrations by B3LYP-D4 in C-PCM water, in PySCF, 2 runs (17 to 21 atoms): 153 to 590 s each on 16 vCPUs (AMD EPYC).", "relaxation of the lowest candidates by B3LYP-D4 in C-PCM water, in PySCF, 3 runs (3 to 13 atoms): 17 to 107 s each on 4 vCPUs (AMD EPYC).", "vibrations by B3LYP-D4 in C-PCM water, in PySCF, 3 runs (3 to 13 atoms): 7 to 149 s each on 4 vCPUs (AMD EPYC, Intel Xeon).", "search by a learned potential (OrbMol-v2) plus a model of solvation, 2 runs (3 to 7 atoms): 10 to 22 s each on 4 vCPUs (AMD EPYC).", "def2-TZVPD single points in PySCF, in four functionals in SMD water, and in ωB97M-V also in C-PCM and a vacuum, 5 runs (3 to 21 atoms): 18 to 274 s each on 4 vCPUs (AMD EPYC)."]}